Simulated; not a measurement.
{"formula": "Ca2SnTe3", "space_group": "P-3m1", "property": "band gap under pressure", "method": {"name": "r²SCAN+rVV10, from cells of slightly less and more volume with the shape and atoms relaxed, at 0 K", "program": "dft", "known_error": "In our tests of r²SCAN on nine mostly stiff crystals without moments, the gap's dE/d ln V was on average 1.0 eV from the measured one and its dE/dP 7 meV per GPa, though a soft crystal's error per GPa can be many times that."}, "notes": ["The slopes leave out spin–orbit coupling, which can change them.", "The remaining notes are on the crystal's structure and ground state.", "The gap in r²SCAN+rVV10 is typically 20 to 30% too narrow, by our tests.", "With spin–orbit coupling a gap in r²SCAN+rVV10 is usually too narrow, so it needn't be nearer the real one than the gap without."], "caution": "Some of these results are doubtful; see the notes after them.", "values": {"gap_slope_with_pressure_meV_per_GPa": null, "gap_slope_with_log_volume_eV": null, "least_direct_gap_slope_with_log_volume_eV": 0.66, "hydrostatic_bulk_modulus_GPa": 42.8}, "structure": {"cell": {"a": 4.49, "c": 11.07}, "sites": [["Ca", "2d", "1/3", "2/3", 0.335], ["Sn", "1a", 0, 0, 0], ["Te", "1b", 0, 0, 0.5], ["Te", "2d", "1/3", "2/3", 0.8316]], "relaxed_in": "r²SCAN+rVV10", "starting_structure": "a calculated one from the Open Quantum Materials Database"}, "ground_state": {"method": "r²SCAN+rVV10", "program": "dft", "energy_above_hull_meV_per_atom": 35, "band_gap_eV": 1.52, "band_gap_with_spin_orbit_eV": 1.35, "magnetic_order": "none"}, "notes_on_the_results": {"notes": ["With 2% less and more volume (steps of 0.02 in ln V), and the shape and atoms relaxed, the pressure changes by +0.89 and −0.82 GPa, which is a bulk modulus of 42.8 GPa. Each 1% of volume changes a by 0.35% and c by 0.30%.", "The r²SCAN+rVV10 gap changes by −106 meV when squeezed and by +60 meV when stretched. Those make no single slope, as the bottom of the conduction bands moves to another k-point when stretched. The squeezed side alone gives a dE/d ln V of 5.30 eV and the stretched side 3.01, and neither counts as a result.", "The least direct gap changes by −15 meV when squeezed and by +12 meV when stretched, so its dE/d ln V is 0.66 eV and its dE/dP is −15.5 meV per GPa.", "A slope of under 1 eV in the volume is within the method's error, so even its sign is unsure.", "The remaining notes are on the crystal's structure and ground state.", "Another structure of this formula, one from Alexandria in space group Immm, lies 7 meV per atom below the crystal."]}, "run_times": {"this_property": ["r²SCAN+rVV10 relaxation in a fixed cell, 5 runs (6 atoms, 243 k-points): from 6 s (1 step) to 8 s (3 steps) on 16 vCPUs (AMD EPYC), summing to 34 s.", "r²SCAN+rVV10 single point with band energies, 3 runs (6 atoms, 50 k-points): from 8 s (bands at 35 k-points) to 8 s (bands at 34 k-points) on 4 vCPUs (AMD EPYC), summing to 24 s.", "Together these used 11 vCPU-minutes."]}}